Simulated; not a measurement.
{"material": "AlN with Zn on 8.33% of the cation sites and Hf on 8.33% of the cation sites, as a (0001) film at +1% biaxial strain", "series": ["AlN with 4 X on cation sites and 4 Hf on cation sites, in a cell of 48 formula units, as a film at +1% strain: the element X changes", "AlN with 4 Zn on cation sites and 4 X on cation sites, in a cell of 48 formula units, as a film at +1% strain: the element X changes", "AlN with 4 Zn on cation sites and 4 Hf on cation sites, in a cell of 48 formula units, as a film: the strain changes", "AlN with n Zn on cation sites and n Hf on cation sites, in a cell of 48 formula units, as a film at +1% strain: the number n changes"], "method": "Plane-wave PAW DFT in our DFT code, with static nuclei, in a neutral periodic cell of 48 formula units, Al40Zn4Hf4N48. Structures were searched with the learned potential PET-MAD, which also proposed the steps, and relaxed on r²SCAN+rVV10's forces at the k-point (¼, ¼, ¼). Values in r²SCAN, PBEsol and LDA are each relaxed again in that functional, on its own lattice, and HSE06's are single points on the r²SCAN+rVV10 structures. Energies, gaps and charges are taken on four k-points that include Γ, after a search for lower electronic states, which also tries spin in the main method, and in the others if the gap is narrow. A gap is between the last filled and the first empty level there, a defect's included. The smooth cutoff is centred at 570 eV, or 510 eV in HSE06. The film is a bulk cell with no surfaces, whose plane is held at this strain from the same composition's stress-free wurtzite phase (positive is tensile). Its height is free. The cations are in one fixed quasi-random arrangement. Coordinations are Hoppe's effective ones, with their weighted bond lengths. The dopants' and vacancies' sites aren't searched again in the reversed state, so it can differ in energy. Uniform reversal is a climbing elastic band on which the columns of atoms along c are held in step. The atoms are otherwise free. A barrier is its top over the starting state. That top wasn't tested for a second unstable direction, so a lower way may lie beside it. The polarisation is half the charge that a reversal moves along c, by Berry phases. Those phases, and the images' and the reversed state's energies, are at (¼, ¼, ¼). The steepest slope is the field along c at which the band's own path would run downhill throughout. Nothing is relaxed in a field, so it only estimates the intrinsic coercive field. Real films switch by nuclei and moving walls, at lower fields. The free path holds no atoms, and its barrier depends on the cell's size. It was searched with PET-MAD, on which its way between the saddles rests. The other methods have only the saddle that is highest in the main one.", "known_errors": ["The checks against measurements give mean differences, for r²SCAN+rVV10 unless another method is named. Our marks were set beforehand. A value's is in brackets, and changes between compositions or stresses have to be within 50% of their size, with 80% going the right way.", "The polarisation, against the remanent one of AlScN, AlBN, AlYN, AlGdN, GaScN and ZnMgO films: 7% off on 15 values (mark 10%); the changes are 37% off; 6 of 6 go the right way. This met our marks.", "The steepest slope of a uniform reversal's energy against its polarisation, in stress-free cells, against alloy films' coercive fields: 4.0 times as large on 9 values (mark 50%). This missed our marks. In clamped AlScN it's 6 times. Films switch by nuclei and moving walls.", "That slope's relative changes, against those of coercive fields: the changes are 39% off; 12 of 14 go the right way. This met our marks.", "Barriers have no measured values. Other dopants weren't checked, nor the effects of vacancies.", "VASP's r²SCAN+rVV10 differs by 1% on 6 barriers (of 228 meV per formula unit on average).", "In undoped crystals, on 24 barriers (of 409 meV per formula unit on average), the differences from the RPA are 3% for r²SCAN+rVV10, 4% for r²SCAN, 8% for PBEsol, 4% for LDA and 2% for HSE06.", "The free path is searched twice, the second time harder, and the lower sound one is kept. ", "Our DFT code warns that the Berry phases' mesh is coarse, but 2×2×4 k-points changed 7 polarisations by 0.2% at most.", "Another quasi-random arrangement of the dopants changed 12 uniform barriers by 4% on average, and 19 meV per formula unit at most."], "starting_state": {"r²SCAN+rVV10": {"a_A": 3.193, "c_A": 4.97, "c_over_a": 1.556, "mean_u": 0.3887, "least_and_most_buckling_of_a_column_A": [0.32, 0.62], "volume_per_cation_site_A3": 21.94, "by_element": {"Al": {"coordination": 4.0, "bond_A": 1.903, "bader_charge_e": 2.5}, "Zn": {"coordination": 3.9, "bond_A": 2.047, "bader_charge_e": 1.09}, "Hf": {"coordination": 4.0, "bond_A": 2.046, "bader_charge_e": 2.34}, "N": {"coordination": 3.9, "bond_A": 1.92, "bader_charge_e": -2.37}}, "mean_stress_in_the_plane_GPa": 4.1}, "gap_eV": {"r²SCAN+rVV10": 2.9, "HSE06": 3.72}}, "uniform_reversal": {"by the layered hexagonal structure": {"motion": "Each buckled layer flattens, and buckles the other way.", "barrier_meV_per_formula_unit": {"r²SCAN+rVV10": 291.4, "r²SCAN": 297.5, "PBEsol": 258.1, "LDA": 262.5, "HSE06": 292.7}, "polarisation_uC_per_cm2": {"r²SCAN+rVV10": 120.4, "r²SCAN": 120.4, "PBEsol": 119.1, "LDA": 120.8}, "steepest_slope_as_a_field_there_and_back_MV_per_cm": {"r²SCAN+rVV10": [27.0, 27.1], "r²SCAN": [27.3, 27.2], "PBEsol": [24.1, 24.1], "LDA": [24.9, 25.0]}, "reversed_state's_energy_meV_per_formula_unit": {"r²SCAN+rVV10": 0.8, "r²SCAN": 1.0, "PBEsol": 0.4, "LDA": 0.0}, "r²SCAN+rVV10": {"anions'_mean_travel_against_the_cations_A": 1.1, "effective_charge_of_an_anion_over_that_travel_e": -3.0, "images": {"charge_switched_uC_per_cm2": [0.0, 7.8, 18.7, 34.7, 59.2, 89.2, 120.8, 151.0, 180.8, 205.6, 221.8, 232.9, 240.8], "energy_meV_per_formula_unit": [0.0, 14.5, 52.1, 111.1, 192.3, 264.0, 291.4, 265.9, 195.7, 113.4, 53.3, 15.2, 0.8], "largest_force_left_eV_per_A": 0.04}}, "top": {"r²SCAN+rVV10": {"a_A": 3.193, "c_A": 4.467, "c_over_a": 1.399, "mean_u": 0.4997, "least_and_most_buckling_of_a_column_A": [0.0, 0.04], "volume_per_cation_site_A3": 19.72, "by_element": {"Al": {"coordination": 3.6, "bond_A": 1.856, "bader_charge_e": 2.52}, "Zn": {"coordination": 3.7, "bond_A": 1.968, "bader_charge_e": 1.13}, "Hf": {"coordination": 4.3, "bond_A": 2.021, "bader_charge_e": 2.33}, "N": {"coordination": 3.6, "bond_A": 1.873, "bader_charge_e": -2.39}}, "mean_stress_in_the_plane_GPa": -22.1}, "gap_eV": {"r²SCAN+rVV10": 2.54, "HSE06": 3.28}}}}, "lowest_free_path_found": {"search": "PET-MAD relaxed 10 paths, towards 1 reversed state. The one that was kept, by its r²SCAN+rVV10 top, began as the route by the layered hexagonal structure, taken by single columns. It has 18 high summits in PET-MAD, of which r²SCAN+rVV10 refined 1.", "barrier_meV_per_formula_unit": {"r²SCAN+rVV10": 77.6, "r²SCAN": 75.2, "PBEsol": 74.9, "LDA": 77.5, "HSE06": 75.3}, "r²SCAN+rVV10": {"barrier_eV_per_cell": 3.72, "barrier_over_the_lowest_uniform_one": 0.27, "columns_at_the_top": {"under a fifth of the way": 10, "on their way": 1, "over four fifths of the way": 13}}, "top": {"r²SCAN+rVV10": {"a_A": 3.193, "c_A": 4.998, "c_over_a": 1.565, "mean_u": 0.5172, "least_and_most_buckling_of_a_column_A": [-0.62, 0.65], "volume_per_cation_site_A3": 22.06, "by_element": {"Al": {"coordination": 3.9, "bond_A": 1.895, "bader_charge_e": 2.5}, "Zn": {"coordination": 3.8, "bond_A": 2.029, "bader_charge_e": 1.08}, "Hf": {"coordination": 4.1, "bond_A": 2.056, "bader_charge_e": 2.35}, "N": {"coordination": 3.9, "bond_A": 1.913, "bader_charge_e": -2.37}}, "mean_stress_in_the_plane_GPa": 1.9}, "gap_eV": {"r²SCAN+rVV10": 2.83, "HSE06": 3.65}}}, "changes": {"from": "AlN with Zn on 8.33% of the cation sites and Hf on 8.33% of the cation sites, as a (0001) film at 0% biaxial strain", "the barrier to uniform reversal by the layered hexagonal structure, in meV per formula unit": {"r²SCAN+rVV10": -67.2, "r²SCAN": -65.6, "PBEsol": -65.2, "LDA": -68.3, "HSE06": -65.9, "methods_agree_on_the_sign": "yes"}, "the barrier on the lowest free path found, in meV per formula unit": {"r²SCAN+rVV10": -5.5, "r²SCAN": -4.8, "PBEsol": -5.9, "LDA": -6.4, "HSE06": -4.8, "methods_agree_on_the_sign": "yes"}, "the polarisation that reverses by the layered hexagonal structure, in μC/cm²": {"r²SCAN+rVV10": -5.3, "r²SCAN": -5.1, "PBEsol": -5.4, "LDA": -5.7, "methods_agree_on_the_sign": "yes"}}, "r²SCAN+rVV10_structure_at_the_top_by_the_layered_hexagonal_structure": {"cell_A": [[9.579, 0.0, 0.0], [0.0, 11.061, 0.0], [0.0, 0.0, 8.934]], "fractional_positions": {"Al": "0.0027 0.9994 0.9703; 0.1666 0.2455 0.9711; 0.0008 0.1627 0.2205; 0.1663 0.4112 0.2099; 0.9958 0.9995 0.4738; 0.1610 0.2462 0.4729; 0.0002 0.1644 0.7236; 0.1617 0.4097 0.7356; 0.0021 0.5028 0.9609; 0.1657 0.7559 0.9507; 0.0037 0.6724 0.2204; 0.1664 0.9246 0.2294; 0.9991 0.5020 0.4850; 0.1630 0.7555 0.4920; 0.9998 0.6672 0.7239; 0.1665 0.9239 0.7148; 0.3309 0.0022 0.9704; 0.4981 0.2470 0.9632; 0.3321 0.1679 0.2276; 0.4980 0.4039 0.2146; 0.5060 0.2437 0.4793; 0.3313 0.1651 0.7154; 0.3346 0.4964 0.9628; 0.4976 0.7537 0.9466; 0.4978 0.9298 0.2223; 0.5008 0.7571 0.4970; 0.5002 0.9253 0.7222; 0.8345 0.2474 0.9593; 0.6649 0.1606 0.2123; 0.6703 0.9994 0.4738; 0.8321 0.2456 0.4853; 0.6676 0.1618 0.7308; 0.8365 0.4148 0.7238; 0.6639 0.4984 0.9510; 0.8368 0.7509 0.9591; 0.8355 0.9217 0.2136; 0.6690 0.4985 0.4941; 0.8367 0.7533 0.4859; 0.6698 0.6693 0.7228; 0.8334 0.9197 0.7306", "Zn": "0.3340 0.0030 0.4723; 0.5035 0.4083 0.7291; 0.3316 0.6682 0.7241; 0.6655 0.9980 0.9714", "Hf": "0.3272 0.6691 0.2170; 0.3351 0.4934 0.4906; 0.8369 0.4131 0.2220; 0.6665 0.6723 0.2223", "N": "0.0001 0.0018 0.2211; 0.1620 0.2485 0.2202; 0.9969 0.1650 0.4749; 0.1520 0.4099 0.4731; 0.9983 0.0015 0.7232; 0.1639 0.2474 0.7238; 0.9992 0.1662 0.9694; 0.1648 0.4146 0.9712; 0.0142 0.5093 0.2202; 0.1557 0.7621 0.2220; 0.0001 0.6657 0.4786; 0.1582 0.9171 0.4744; 0.0003 0.4996 0.7258; 0.1583 0.7570 0.7210; 0.0020 0.6668 0.9657; 0.1656 0.9178 0.9701; 0.3301 0.0048 0.2077; 0.5012 0.2417 0.2208; 0.3317 0.1794 0.4715; 0.5158 0.4088 0.4586; 0.3314 0.0021 0.7353; 0.5009 0.2377 0.7220; 0.3317 0.1697 0.9719; 0.5007 0.4154 0.9833; 0.3325 0.4858 0.2207; 0.4970 0.7674 0.2222; 0.3331 0.6757 0.4648; 0.5063 0.9166 0.4761; 0.3253 0.4928 0.7249; 0.5084 0.7548 0.7218; 0.3319 0.6649 0.9769; 0.4917 0.9138 0.9683; 0.6691 0.9985 0.2359; 0.8335 0.2371 0.2210; 0.6708 0.1656 0.4739; 0.8353 0.4158 0.4752; 0.6704 0.9994 0.7092; 0.8344 0.2505 0.7238; 0.6681 0.1740 0.9694; 0.8351 0.4174 0.9709; 0.6554 0.4942 0.2215; 0.8456 0.7568 0.2220; 0.6674 0.6660 0.4755; 0.8354 0.9146 0.4733; 0.6762 0.5040 0.7240; 0.8344 0.7508 0.7233; 0.6664 0.6666 0.9694; 0.8420 0.9126 0.9709"}}, "run_times": ["one route's r²SCAN+rVV10 relaxations and elastic bands in our DFT code, with starts and steps from PET-MAD (96 atoms): 596 s on 8 vCPUs (AMD EPYC 9755).", "a search for paths with PET-MAD, and its r²SCAN+rVV10 saddles in our DFT code, 2 runs (96 atoms): 2,827 to 4,826 s each on 16 vCPUs (AMD EPYC 9755, Intel Xeon 6975P-C).", "r²SCAN+rVV10 single points in our DFT code, with a search for lower electronic states and Bader charges (96 atoms): 553 s on 8 vCPUs (AMD EPYC 9755).", "the phases, bands and saddle relaxed again in r²SCAN, in our DFT code, with steps from PET-MAD (96 atoms): 435 s on 8 vCPUs (AMD EPYC 9755).", "r²SCAN single points in our DFT code, with a search for lower electronic states (96 atoms): 222 s on 8 vCPUs (AMD EPYC 9755).", "the phases, bands and saddle relaxed again in PBEsol, in our DFT code, with steps from PET-MAD (96 atoms): 315 s on 8 vCPUs (AMD EPYC 9755).", "PBEsol single points in our DFT code, with a search for lower electronic states (96 atoms): 46 s on 8 vCPUs (AMD EPYC 9755).", "the phases, bands and saddle relaxed again in LDA, in our DFT code, with steps from PET-MAD (96 atoms): 295 s on 8 vCPUs (AMD EPYC 9755).", "LDA single points in our DFT code, with a search for lower electronic states (96 atoms): 67 s on 8 vCPUs (AMD EPYC 9755).", "HSE06 single points in our DFT code, with a search for lower electronic states (96 atoms): 26 s on one H100.", "r²SCAN+rVV10 single points in our DFT code, with a search for lower electronic states and Berry phases (96 atoms): 481 s on 8 vCPUs (AMD EPYC 9755).", "r²SCAN single points in our DFT code, with a search for lower electronic states and Berry phases (96 atoms): 427 s on 8 vCPUs (AMD EPYC 9755).", "PBEsol single points in our DFT code, with a search for lower electronic states and Berry phases (96 atoms): 133 s on 8 vCPUs (AMD EPYC 9755).", "LDA single points in our DFT code, with a search for lower electronic states and Berry phases (96 atoms): 95 s on 8 vCPUs (AMD EPYC 9755)."]}